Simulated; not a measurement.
{"subject": "A step of wet etching: the Si–N bond of Si(NH₂)(OH)₂–NH₂, attacked in water by F⁻, with 3 further water molecules", "context": "The cluster is a free molecule that stands for one site of silicon nitride, with no lattice to hold it. The etchant is met in ammonium fluoride and buffered HF. Clusters and etchants are crossed systematically, so this needn't be a workable etch, and one step's rate isn't a film's etch rate.", "cluster_smiles": "N[Si:1](O)(O)[NH2:2]", "etchant_smiles": "[F-:3]", "numbered_atoms": "1 is the centre, 2 leaves it, and 3 or an atom like it attacks. Protons on N, O, S and halogens are free to move, so the names are of the starting forms.", "total_charge": -1, "method": {"search": "A learned potential (OrbMol-v2), with a correction for the solvent that we fitted to DFT, searched at random for the complexes, intermediates and saddles, with protons passing directly or by way of the other molecules. It kept only paths on which the named etchant breaks the named bond, though a water may bind the centre too, and which leave the cluster's other bonds whole. So an attack by another of the molecules, on another bond or on a capping group may be faster. Most of that search ran on a quicker network that we taught to copy the potential, which then refined the lowest. All structures are closed shells, so no path by way of radicals, or of the solid's own electrons and holes, was searched.", "structures_and_vibrations": "B3LYP-D4 in PySCF, in a C-PCM continuum of water with SMD's radii (but at least 2 Å for metals), then converged the lowest candidates, followed each saddle downhill to both its ends by relaxations in short steps, and gave the vibrations, by differences of its forces. Its basis is def2-SVP on H to F, and def2-TZVP on heavier atoms without the main groups' f functions, with diffuse functions on N, chalcogens and halogens. Every structure, vibration and energy here is from DFT or beyond. ", "energies": "Final energies are single points by PySCF, in the def2-TZVPD basis with density fitting, in SMD's continuum of water at 25 °C, with SMD18's radii for Br and I and at least 2 Å for each metal. Elements past Kr have def2's scalar-relativistic core potentials, and there is no other relativity, no spin–orbit coupling and no counterpoise correction. The second continuum is C-PCM, with 1.2 times the van der Waals radii (1.32 Å for H, and at least 2.4 Å for metals) and no surface tensions. The values in a vacuum are on the same structures. There most ions with two or more negative charges don't bind their last electrons, which only the basis holds in. CCSD(T) is a composite estimate of its basis limit in a vacuum, with ωB97M-V's solvation energy added: Hartree–Fock in quadruple zeta, MP2's correlation extrapolated from triple and quadruple zeta (both by PySCF), and Psi4's DLPNO-CCSD(T) less its local MP2 in triple zeta, with its normal cut-offs, but for a tight one on pairs and looser ones on triples. The bases are jun-cc-pV(n+d)Z for H, B to F and Al to Cl, cc-pwCVnZ for the d block, and aug-cc-pwCVnZ less its highest diffuse shell for the heavier p block, with core potentials from Cu on. The d block's outer cores and the heavier p block's d shells are correlated, and other cores are frozen. On 14 small reactions of ours, the local approximation was 0.014 eV (0.6% of their mean size) from canonical CCSD(T) on average, and at most 0.04 eV (3%), and bound every complex a little too weakly.", "charges_and_bond_orders": "Charges, Wiberg's bond orders (both in intrinsic atomic orbitals) and frontier levels are ωB97M-V's in SMD. Atoms are numbered by their lines in that point's own structure, and angles are in degrees.", "free_energies": "A free energy adds to each method's energy the zero-point and thermal terms of a rigid rotor and harmonic oscillator, with Grimme's free-rotor entropy for soft modes, at 1 mol/L. Each state is the lowest arrangement that was found for it, with no symmetry number or entropy of conformers, so values are for one bond. Changes of conformer and of hydrogen bonds, the moves of protons away from an intermediate's centre or within the reactants' and products' complexes, and a metal's uptake of water are all taken to be fast.", "barriers_and_rates": "The barrier is the largest rise in free energy along the path, from the separate reactants, their complex, or any intermediate that is reached before that rise's top. B3LYP-D4, with estimated thermal terms, judges which minima off the path are so reached. But where such a minimum seemed deep enough to raise the barrier, and its way in lay within about 30 kJ/mol of that top, ωB97M-V at 25 °C settles it for all methods. Every method's barrier is along the path that is lowest by ωB97M-V, which needn't be its own lowest. Rates are Eyring's, with no tunnelling or recrossing. The continuum is that of pure water at 25 °C at every temperature, which is a rough stand-in for a hot or concentrated bath, and its own entropy is counted in the energy. Bringing molecules together costs a gas's entropy here, so a barrier from the separate reactants probably grows too fast with temperature, by roughly 15 kJ/mol in 100 K, and these rates give no reliable activation energy."}, "known_errors": "These calculations missed their check against measurements, in every method. On 31 measured rates of molecules in water, ωB97M-V's barriers are 13 kJ/mol (17%) off on average, which is over a hundredfold in rate. It orders 49 of 53 clearly different pairs of molecules' rates rightly, but its differences are about as far off as the measured ones are large. Against 19 etch rates of Si, Ge and their compounds, each taken as one site's barrier, it's 27 kJ/mol (30%) off, and orders only 16 of 21 clear pairs rightly, so it doesn't predict selectivities. Its 22 activation energies are 30 kJ/mol (51%) too low on average. No molecule tested an oxidation, fluoride's attack on Si, or any bond of Si or Ge but Si–O, and nothing tested HfO₂, ZrO₂, a low-k film or any III–V compound but AlN. For Si–N bonds, ωB97M-V's barriers are 38 kJ/mol (40%) too low on average against six etch rates of silicon nitride, and they wrongly make it faster than silica in dilute HF. In our own tests, three new searches in place of the one, with an earlier and less thorough way of following them up, moved 102 barriers by 4 kJ/mol (6%) on average, 13 of them by over 10, and by at most 26. Converging and vibrating the structures again in a triple-zeta basis on every atom moved 21 smaller cases' barriers by 1.2 kJ/mol (1.4%) on average, and by at most 4. The forces leave out the grid's response. Adding it, on a finer grid, moved 34 structures' free energies by 0.3 kJ/mol on average (0.4% of a typical barrier), and by at most 3.", "separate_reactants": {"about": "The zero of every level is the cluster alone at 1 mol/L, and the etchant together with its waters at 1 mol/L, each in the continuum.", "cluster": {"centre": "Si2", "centre's_charge": 1.85, "centre's_neighbours": [{"atoms": "Si2–N3", "group": "NH₂, which leaves", "length_ang": 1.702, "bond_order": 0.83, "charge": -1.07, "hydrogen_bonds_accepted": 0}, {"atoms": "Si2–N1", "group": "NH₂", "length_ang": 1.699, "bond_order": 0.83, "charge": -1.06, "hydrogen_bonds_accepted": 0, "angle_from_the_leaving_atom": 107}, {"atoms": "Si2–O4", "group": "OH", "length_ang": 1.661, "bond_order": 0.71, "charge": -0.93, "hydrogen_bonds_accepted": 0, "angle_from_the_leaving_atom": 106}, {"atoms": "Si2–O5", "group": "OH", "length_ang": 1.656, "bond_order": 0.71, "charge": -0.93, "hydrogen_bonds_accepted": 0, "angle_from_the_leaving_atom": 119}], "highest_filled_eV": -9.861, "lowest_empty_eV": 0.706}, "etchant_with_its_waters": {"molecules": "F⁻ + 3 H₂O", "highest_filled_eV": -11.043, "imaginary_modes_counted_as_real_per_cm": ["44i"]}}, "mechanism": "associative: the centre takes a new group, and the bond breaks afterwards", "lowest_path_found": [{"point": "the reactants' complex", "molecules": "SiH₆N₂O₂ + F⁻ + 3 H₂O", "free_energy_at_25_C_kJ_per_mol": {"ωB97M-V": 21.1, "PBE0-D3(BJ)": 14.4, "r²SCAN-D4": 9.4, "LC-ωPBE-D3(BJ)": 26.2, "CCSD(T)": 24.8, "ωB97M-V in C-PCM": 15.0}, "energy_without_thermal_terms_by_ωB97M-V_kJ_per_mol": -58.4, "centre": "Si2", "centre's_charge": 1.84, "centre's_neighbours": [{"atoms": "Si2–N5", "group": "NH₂, which leaves", "length_ang": 1.733, "bond_order": 0.74, "charge": -1.04, "hydrogen_bonds_accepted": 1}, {"atoms": "Si2–N1", "group": "NH₂", "length_ang": 1.711, "bond_order": 0.81, "charge": -1.06, "hydrogen_bonds_accepted": 0, "angle_from_the_leaving_atom": 113}, {"atoms": "Si2–O3", "group": "OH", "length_ang": 1.637, "bond_order": 0.77, "charge": -0.96, "hydrogen_bonds_accepted": 0, "angle_from_the_leaving_atom": 110}, {"atoms": "Si2–O4", "group": "OH", "length_ang": 1.65, "bond_order": 0.74, "charge": -0.95, "hydrogen_bonds_accepted": 0, "angle_from_the_leaving_atom": 106}]}, {"point": "saddle 1", "what": "Between the two ends of its descents, Si2–F6 forms.", "unstable_mode_per_cm": "154i", "that_mode_mostly_changes": ["Si2–F6"], "free_energy_at_25_C_kJ_per_mol": {"ωB97M-V": 58.7, "PBE0-D3(BJ)": 58.7, "r²SCAN-D4": 52.3, "LC-ωPBE-D3(BJ)": 65.8, "CCSD(T)": 63.8, "ωB97M-V in C-PCM": 57.9}, "energy_without_thermal_terms_by_ωB97M-V_kJ_per_mol": -20.2, "centre": "Si2", "centre's_charge": 1.84, "centre's_neighbours": [{"atoms": "Si2–N5", "group": "NH₂, which leaves", "length_ang": 1.732, "bond_order": 0.76, "charge": -1.02, "hydrogen_bonds_accepted": 1}, {"atoms": "Si2–N1", "group": "NH₂", "length_ang": 1.736, "bond_order": 0.75, "charge": -1.02, "hydrogen_bonds_accepted": 1, "angle_from_the_leaving_atom": 117}, {"atoms": "Si2–O3", "group": "OH", "length_ang": 1.679, "bond_order": 0.69, "charge": -0.94, "hydrogen_bonds_accepted": 0, "angle_from_the_leaving_atom": 98}, {"atoms": "Si2–O4", "group": "OH", "length_ang": 1.667, "bond_order": 0.71, "charge": -0.93, "hydrogen_bonds_accepted": 0, "angle_from_the_leaving_atom": 117}, {"atoms": "Si2–F6", "group": "F", "length_ang": 2.376, "bond_order": 0.15, "charge": -0.74, "hydrogen_bonds_accepted": 1, "angle_from_the_leaving_atom": 81}]}, {"point": "intermediate 1", "what": "an adduct", "molecules": "SiH₆N₂O₂F⁻ + 3 H₂O", "free_energy_at_25_C_kJ_per_mol": {"ωB97M-V": 36.6, "PBE0-D3(BJ)": 36.4, "r²SCAN-D4": 29.7, "LC-ωPBE-D3(BJ)": 43.8, "CCSD(T)": 35.7, "ωB97M-V in C-PCM": 34.2}, "energy_without_thermal_terms_by_ωB97M-V_kJ_per_mol": -47.4, "centre": "Si2", "centre's_charge": 1.83, "centre's_neighbours": [{"atoms": "Si2–N5", "group": "NH₂, which leaves", "length_ang": 1.76, "bond_order": 0.72, "charge": -1.01, "hydrogen_bonds_accepted": 1}, {"atoms": "Si2–N1", "group": "NH₂", "length_ang": 1.766, "bond_order": 0.7, "charge": -1.0, "hydrogen_bonds_accepted": 1, "angle_from_the_leaving_atom": 121}, {"atoms": "Si2–O3", "group": "OH", "length_ang": 1.701, "bond_order": 0.68, "charge": -0.93, "hydrogen_bonds_accepted": 0, "angle_from_the_leaving_atom": 119}, {"atoms": "Si2–O4", "group": "OH", "length_ang": 1.771, "bond_order": 0.54, "charge": -0.92, "hydrogen_bonds_accepted": 1, "angle_from_the_leaving_atom": 93}, {"atoms": "Si2–F6", "group": "F", "length_ang": 1.771, "bond_order": 0.44, "charge": -0.68, "hydrogen_bonds_accepted": 0, "angle_from_the_leaving_atom": 88}]}, {"point": "saddle 2", "what": "Between the two ends of its descents, H14 moves from O9 to N5.", "unstable_mode_per_cm": "1031i", "that_mode_mostly_changes": ["O9–H14", "N5–H14"], "free_energy_at_25_C_kJ_per_mol": {"ωB97M-V": 48.7, "PBE0-D3(BJ)": 42.0, "r²SCAN-D4": 30.9, "LC-ωPBE-D3(BJ)": 52.1, "CCSD(T)": 50.8, "ωB97M-V in C-PCM": 48.3}, "energy_without_thermal_terms_by_ωB97M-V_kJ_per_mol": -29.1, "centre": "Si2", "centre's_charge": 1.84, "centre's_neighbours": [{"atoms": "Si2–N5", "group": "NH₂, which leaves", "length_ang": 1.871, "bond_order": 0.53, "charge": -0.9, "hydrogen_bonds_accepted": 1}, {"atoms": "Si2–N1", "group": "NH₂", "length_ang": 1.747, "bond_order": 0.74, "charge": -1.02, "hydrogen_bonds_accepted": 1, "angle_from_the_leaving_atom": 92}, {"atoms": "Si2–O3", "group": "OH", "length_ang": 1.693, "bond_order": 0.69, "charge": -0.93, "hydrogen_bonds_accepted": 0, "angle_from_the_leaving_atom": 91}, {"atoms": "Si2–O4", "group": "OH", "length_ang": 1.7, "bond_order": 0.66, "charge": -0.9, "hydrogen_bonds_accepted": 1, "angle_from_the_leaving_atom": 89}, {"atoms": "Si2–F6", "group": "F", "length_ang": 1.759, "bond_order": 0.46, "charge": -0.67, "hydrogen_bonds_accepted": 0, "angle_from_the_leaving_atom": 178}], "other_changing_bonds": [{"atoms": "N5–H14", "length_ang": 1.291, "bond_order": 0.45}, {"atoms": "O9–H14", "length_ang": 1.229, "bond_order": 0.42}]}, {"point": "intermediate 2", "what": "an adduct", "molecules": "SiH₇N₂O₂F + OH⁻ + 2 H₂O", "free_energy_at_25_C_kJ_per_mol": {"ωB97M-V": 32.6, "PBE0-D3(BJ)": 30.8, "r²SCAN-D4": 19.5, "LC-ωPBE-D3(BJ)": 37.9, "CCSD(T)": 34.5, "ωB97M-V in C-PCM": 36.6}, "energy_without_thermal_terms_by_ωB97M-V_kJ_per_mol": -49.6, "centre": "Si2", "centre's_charge": 1.85, "centre's_neighbours": [{"atoms": "Si2–N5", "group": "NH₃, which leaves", "length_ang": 2.0, "bond_order": 0.39, "charge": -0.77, "hydrogen_bonds_accepted": 0}, {"atoms": "Si2–N1", "group": "NH₂", "length_ang": 1.738, "bond_order": 0.76, "charge": -1.03, "hydrogen_bonds_accepted": 1, "angle_from_the_leaving_atom": 89}, {"atoms": "Si2–O3", "group": "OH", "length_ang": 1.682, "bond_order": 0.69, "charge": -0.93, "hydrogen_bonds_accepted": 0, "angle_from_the_leaving_atom": 85}, {"atoms": "Si2–O4", "group": "OH", "length_ang": 1.648, "bond_order": 0.75, "charge": -0.98, "hydrogen_bonds_accepted": 0, "angle_from_the_leaving_atom": 88}, {"atoms": "Si2–F6", "group": "F", "length_ang": 1.734, "bond_order": 0.48, "charge": -0.63, "hydrogen_bonds_accepted": 1, "angle_from_the_leaving_atom": 176}]}, {"point": "saddle 3", "what": "Between the two ends of its descents, H13 moves from O4 to O8.", "unstable_mode_per_cm": "583i", "that_mode_mostly_changes": ["O4–H13", "O8–H13"], "free_energy_at_25_C_kJ_per_mol": {"ωB97M-V": 31.3, "PBE0-D3(BJ)": 27.6, "r²SCAN-D4": 16.3, "LC-ωPBE-D3(BJ)": 34.7, "CCSD(T)": 34.3, "ωB97M-V in C-PCM": 37.1}, "energy_without_thermal_terms_by_ωB97M-V_kJ_per_mol": -38.0, "note": "By ωB97M-V, with the thermal terms, it lies under a neighbouring minimum, and so is no barrier from that side.", "centre": "Si2", "centre's_charge": 1.83, "centre's_neighbours": [{"atoms": "Si2–N5", "group": "NH₃, which leaves", "length_ang": 2.066, "bond_order": 0.35, "charge": -0.77, "hydrogen_bonds_accepted": 0}, {"atoms": "Si2–N1", "group": "NH₂", "length_ang": 1.756, "bond_order": 0.72, "charge": -1.03, "hydrogen_bonds_accepted": 1, "angle_from_the_leaving_atom": 86}, {"atoms": "Si2–O3", "group": "OH", "length_ang": 1.694, "bond_order": 0.67, "charge": -0.94, "hydrogen_bonds_accepted": 0, "angle_from_the_leaving_atom": 83}, {"atoms": "Si2–O4", "group": "O", "length_ang": 1.616, "bond_order": 0.88, "charge": -1.1, "hydrogen_bonds_accepted": 1, "angle_from_the_leaving_atom": 91}, {"atoms": "Si2–F6", "group": "F", "length_ang": 1.733, "bond_order": 0.48, "charge": -0.67, "hydrogen_bonds_accepted": 0, "angle_from_the_leaving_atom": 173}], "other_changing_bonds": [{"atoms": "O4–H13", "length_ang": 1.264, "bond_order": 0.38}, {"atoms": "O8–H13", "length_ang": 1.163, "bond_order": 0.48}], "other_imaginary_modes_counted_as_real_per_cm": ["44i"]}, {"point": "intermediate 3", "what": "an adduct", "molecules": "SiH₆N₂O₂F⁻ + 3 H₂O", "free_energy_at_25_C_kJ_per_mol": {"ωB97M-V": 26.9, "PBE0-D3(BJ)": 24.8, "r²SCAN-D4": 15.2, "LC-ωPBE-D3(BJ)": 31.6, "CCSD(T)": 28.0, "ωB97M-V in C-PCM": 29.4}, "energy_without_thermal_terms_by_ωB97M-V_kJ_per_mol": -49.6, "centre": "Si2", "centre's_charge": 1.82, "centre's_neighbours": [{"atoms": "Si2–N5", "group": "NH₃, which leaves", "length_ang": 2.066, "bond_order": 0.35, "charge": -0.78, "hydrogen_bonds_accepted": 0}, {"atoms": "Si2–N1", "group": "NH₂", "length_ang": 1.758, "bond_order": 0.71, "charge": -1.02, "hydrogen_bonds_accepted": 1, "angle_from_the_leaving_atom": 87}, {"atoms": "Si2–O3", "group": "OH", "length_ang": 1.696, "bond_order": 0.67, "charge": -0.94, "hydrogen_bonds_accepted": 0, "angle_from_the_leaving_atom": 84}, {"atoms": "Si2–O4", "group": "O", "length_ang": 1.611, "bond_order": 0.89, "charge": -1.09, "hydrogen_bonds_accepted": 2, "angle_from_the_leaving_atom": 90}, {"atoms": "Si2–F6", "group": "F", "length_ang": 1.738, "bond_order": 0.47, "charge": -0.67, "hydrogen_bonds_accepted": 0, "angle_from_the_leaving_atom": 172}]}, {"point": "saddle 4", "what": "Between the two ends of its descents, Si2–N5 breaks.", "unstable_mode_per_cm": "128i", "that_mode_mostly_changes": ["Si2–N5"], "free_energy_at_25_C_kJ_per_mol": {"ωB97M-V": 28.4, "PBE0-D3(BJ)": 29.7, "r²SCAN-D4": 19.6, "LC-ωPBE-D3(BJ)": 37.8, "CCSD(T)": 30.0, "ωB97M-V in C-PCM": 31.6}, "energy_without_thermal_terms_by_ωB97M-V_kJ_per_mol": -43.2, "centre": "Si2", "centre's_charge": 1.85, "centre's_neighbours": [{"atoms": "Si2–N5", "group": "NH₃, which leaves", "length_ang": 2.482, "bond_order": 0.18, "charge": -0.81, "hydrogen_bonds_accepted": 0}, {"atoms": "Si2–N1", "group": "NH₂", "length_ang": 1.744, "bond_order": 0.73, "charge": -1.02, "hydrogen_bonds_accepted": 1, "angle_from_the_leaving_atom": 81}, {"atoms": "Si2–O3", "group": "OH", "length_ang": 1.679, "bond_order": 0.69, "charge": -0.93, "hydrogen_bonds_accepted": 0, "angle_from_the_leaving_atom": 79}, {"atoms": "Si2–O4", "group": "O", "length_ang": 1.591, "bond_order": 0.95, "charge": -1.09, "hydrogen_bonds_accepted": 2, "angle_from_the_leaving_atom": 84}, {"atoms": "Si2–F6", "group": "F", "length_ang": 1.687, "bond_order": 0.52, "charge": -0.64, "hydrogen_bonds_accepted": 0, "angle_from_the_leaving_atom": 173}]}, {"point": "the products' complex", "molecules": "SiH₃NO₂F⁻ + NH₃ + 3 H₂O", "free_energy_at_25_C_kJ_per_mol": {"ωB97M-V": -13.3, "PBE0-D3(BJ)": -17.8, "r²SCAN-D4": -27.1, "LC-ωPBE-D3(BJ)": -5.6, "CCSD(T)": -14.6, "ωB97M-V in C-PCM": -11.8}, "energy_without_thermal_terms_by_ωB97M-V_kJ_per_mol": -83.2, "centre": "Si2", "centre's_charge": 1.88, "centre's_neighbours": [{"atoms": "Si2–N5", "group": "NH₃, which leaves", "length_ang": 3.704, "bond_order": 0, "charge": -0.82, "hydrogen_bonds_accepted": 1}, {"atoms": "Si2–N1", "group": "NH₂", "length_ang": 1.734, "bond_order": 0.73, "charge": -1.05, "hydrogen_bonds_accepted": 1}, {"atoms": "Si2–O3", "group": "OH", "length_ang": 1.638, "bond_order": 0.76, "charge": -0.97, "hydrogen_bonds_accepted": 0}, {"atoms": "Si2–O4", "group": "O", "length_ang": 1.583, "bond_order": 0.98, "charge": -1.11, "hydrogen_bonds_accepted": 2}, {"atoms": "Si2–F6", "group": "F", "length_ang": 1.645, "bond_order": 0.57, "charge": -0.61, "hydrogen_bonds_accepted": 0}]}], "barrier": {"at_25_C_kJ_per_mol": {"ωB97M-V": 58.7, "PBE0-D3(BJ)": 58.7, "r²SCAN-D4": 52.3, "LC-ωPBE-D3(BJ)": 65.8, "CCSD(T)": 63.8, "ωB97M-V in C-PCM": 57.9}, "range_over_the_methods_kJ_per_mol": 13.5, "that_range_as_percent_of_ωB97M-V's_barrier": 23, "by_ωB97M-V_it_runs": "from the separate reactants to saddle 1", "its_parts_by_ωB97M-V_kJ_per_mol": {"energy_in_a_vacuum": -78.7, "the_continuum": 58.4, "zero_point_energy": 18.1, "thermal_enthalpy": -7.1, "minus_T_times_entropy": 67.9}, "the_same_rise_by_the_structures'_B3LYP-D4_kJ_per_mol": 63.5}, "rates": [{"celsius": 25, "barrier_by_ωB97M-V_kJ_per_mol": 58.7, "log10_of_the_rate_per_second_with_1_mol_per_L_of_etchant": {"ωB97M-V": 2.5, "PBE0-D3(BJ)": 2.5, "r²SCAN-D4": 3.6, "LC-ωPBE-D3(BJ)": 1.3, "CCSD(T)": 1.6, "ωB97M-V in C-PCM": 2.7}, "log10_of_the_dilute_rate_constant_from_the_separate_reactants_by_ωB97M-V_L_per_mol_s": 2.5}, {"celsius": 80, "barrier_by_ωB97M-V_kJ_per_mol": 70.8, "log10_of_the_rate_per_second_with_1_mol_per_L_of_etchant": {"ωB97M-V": 2.4, "PBE0-D3(BJ)": 2.4, "r²SCAN-D4": 3.3, "LC-ωPBE-D3(BJ)": 1.3, "CCSD(T)": 1.6, "ωB97M-V in C-PCM": 2.5}}], "net_reaction": {"about": "That bond's reaction with the neutral reagent, between separate molecules in the continuum with no explicit water, each at 1 mol/L but for water, which is pure. Against eight measured equilibria, ωB97M-V's net reactions are 28 kJ/mol (109%) too favourable for the four in which HF replaces a borate's OH, and 6 (47%) off on average for the rest. Against the NBS tables (Wagman et al., J. Phys. Chem. Ref. Data 11, Suppl. 2, 1982), ωB97M-V in SMD hydrates a lone HF 14 kJ/mol (43%) too weakly, and a water 4 kJ/mol (16%) too strongly, which by itself makes the side with HF too high.", "smiles": "F + N[Si](N)(O)O >> N + N[Si](O)(O)F", "free_energy_at_25_C_kJ_per_mol": {"ωB97M-V": -86.0, "PBE0-D3(BJ)": -82.2, "r²SCAN-D4": -90.5, "LC-ωPBE-D3(BJ)": -82.2, "CCSD(T)": -85.8, "ωB97M-V in C-PCM": -88.7}, "energy_without_thermal_terms_by_ωB97M-V_kJ_per_mol": -83.3}, "other_saddles_or_held_points": {"about": "These are the structures' own B3LYP-D4 energies, with no thermal terms, above the reactants' complex. None is on the paths above.", "list": [{"between": ["an adduct", "an adduct"], "is_a_saddle": true, "energy_kJ_per_mol": 39.4, "changing_bonds_ang": ["O–H 1.22", "O–H 1.20"]}, {"between": ["intermediate 1", "an adduct"], "is_a_saddle": true, "energy_kJ_per_mol": 45.4, "changing_bonds_ang": ["N–H 1.29", "O–H 1.24"]}, {"between": ["the reactants' complex", "intermediate 3"], "is_a_saddle": true, "energy_kJ_per_mol": 55.5, "changing_bonds_ang": ["Si–F 2.36"]}, {"between": ["the reactants' complex", "an adduct"], "is_a_saddle": true, "energy_kJ_per_mol": 60.8, "changing_bonds_ang": ["Si–F 2.39"]}]}, "starts_in_the_search": 9270, "series": ["Si–NH₂, with NH₂ or OH on the centre, in which what changes is the number of OH groups on the centre", "Si(NH₂)(OH)₂–NH₂ with each etchant"], "structures_ang": {"the separate cluster": ["N -1.105 -0.636 -1.033", "Si 0.102 0.155 -0.137", "N -0.211 -0.137 1.510", "O 1.692 -0.255 -0.388", "O 0.032 1.710 -0.703", "H -1.386 -1.586 -0.805", "H -1.252 -0.430 -2.019", "H -1.145 -0.020 1.897", "H 0.505 0.013 2.217", "H 1.991 -1.107 -0.038", "H 0.778 2.294 -0.502"], "the reactants' complex": ["N 0.731 -1.302 2.970", "Si 0.310 -0.500 1.519", "O -0.581 -1.588 0.680", "O 1.656 -0.015 0.699", "N -0.620 0.938 1.786", "F -1.556 -0.939 -1.590", "O 0.566 -0.922 -3.049", "O -1.501 1.609 -0.869", "O 1.195 1.364 -1.612", "H 1.200 -0.774 3.705", "H 1.114 -2.245 2.923", "H -0.956 -1.337 -0.219", "H 0.306 -0.797 -3.973", "H -0.104 1.763 2.095", "H -1.460 0.846 2.359", "H -0.294 -0.967 -2.534", "H 1.528 0.501 -0.140", "H -1.267 1.469 0.083", "H -1.616 0.681 -1.204", "H 0.266 1.617 -1.403", "H 1.082 0.598 -2.224"], "saddle 1": ["N -0.399 -0.410 1.512", "Si 0.981 0.514 1.006", "O 0.823 1.949 1.864", "O 2.450 -0.052 1.554", "N 0.931 1.179 -0.592", "F 1.298 -1.478 -0.249", "O -1.711 1.806 -1.416", "O -2.414 -0.747 -0.447", "O -0.489 -2.119 -1.943", "H -0.819 -0.105 2.390", "H -0.255 -1.418 1.538", "H 0.876 1.884 2.827", "H 2.640 -0.890 1.096", "H 1.405 2.078 -0.685", "H 1.255 0.551 -1.325", "H -0.772 1.645 -1.135", "H -2.142 0.963 -1.155", "H -1.770 -0.562 0.289", "H -1.859 -1.267 -1.073", "H -0.271 -1.656 -2.764", "H 0.242 -1.864 -1.293"], "intermediate 1": ["N -0.281 -1.122 1.034", "Si 0.915 0.178 1.025", "O 2.296 0.069 2.011", "O 1.750 -0.636 -0.308", "N 0.647 1.650 0.098", "F 0.035 0.939 2.361", "O -1.955 1.812 -0.985", "O -2.128 -0.988 -0.991", "O 0.255 -1.104 -2.551", "H -0.808 -1.217 1.900", "H 0.086 -2.036 0.771", "H 2.158 0.484 2.874", "H 2.591 -0.221 -0.542", "H 0.573 2.512 0.636", "H 1.248 1.803 -0.710", "H -1.034 1.752 -0.609", "H -2.222 0.872 -1.047", "H -1.496 -1.035 -0.202", "H -2.805 -1.661 -0.831", "H -0.647 -1.128 -2.174", "H 0.825 -0.924 -1.760"], "saddle 2": ["N -1.657 -0.147 -0.399", "Si -0.359 -1.304 -0.234", "O -0.201 -2.653 -1.243", "O 0.785 -1.137 1.013", "N 0.762 -0.305 -1.350", "F -1.375 -2.242 0.853", "O -1.447 1.644 1.834", "O 1.397 1.516 1.706", "O 1.045 2.150 -0.857", "H -1.643 0.498 -1.186", "H -2.606 -0.478 -0.237", "H -0.701 -3.418 -0.924", "H 0.514 -1.593 1.823", "H 0.907 0.953 -1.100", "H 1.705 -0.702 -1.359", "H 1.344 1.863 0.768", "H 0.442 -0.361 -2.321", "H -0.472 1.705 1.926", "H 1.280 0.550 1.568", "H -1.553 1.031 1.062", "H 1.834 2.431 -1.342"], "intermediate 2": ["N 0.595 -1.509 0.775", "Si 0.855 -0.386 -0.526", "O 1.846 -0.698 -1.849", "O 0.304 1.160 -0.376", "N 2.545 0.206 0.366", "F -0.541 -0.994 -1.354", "O -2.141 1.566 0.358", "O -1.440 -0.061 2.353", "O -2.973 0.344 -1.807", "H 3.265 -0.521 0.413", "H 0.011 -2.320 0.585", "H 1.365 -1.065 -2.605", "H 1.349 -1.764 1.409", "H 2.379 0.530 1.324", "H 2.956 0.996 -0.139", "H -2.283 2.510 0.516", "H -2.745 0.890 -0.989", "H -0.729 -0.565 1.896", "H -1.745 0.596 1.658", "H -2.194 -0.236 -1.871", "H -0.679 1.323 -0.135"], "saddle 3": ["N -1.709 -1.049 -0.749", "Si -0.087 -1.562 -0.315", "O 0.902 -2.319 -1.464", "O 0.576 -1.079 1.078", "N 0.563 0.164 -1.245", "F -0.672 -3.087 0.264", "O -2.212 1.122 1.063", "O 0.445 1.225 1.830", "O 2.320 2.647 0.550", "H -1.842 -0.498 -1.595", "H -2.426 -1.772 -0.713", "H 0.854 -3.284 -1.404", "H 0.528 0.119 1.477", "H 1.573 0.262 -1.123", "H 0.383 0.187 -2.253", "H 1.615 2.127 1.032", "H 0.140 1.004 -0.842", "H -2.118 0.341 0.460", "H 0.582 1.223 2.788", "H -1.294 1.249 1.406", "H 1.879 2.980 -0.245"], "intermediate 3": ["N -1.245 -0.535 -1.369", "Si 0.305 -0.716 -0.559", "O 1.629 -1.336 -1.417", "O 0.558 -0.065 0.893", "N 0.855 1.063 -1.452", "F -0.158 -2.302 -0.018", "O -3.029 0.475 0.610", "O 2.503 1.578 1.341", "O -1.242 -0.066 2.711", "H -1.322 0.087 -2.171", "H -1.734 -1.404 -1.578", "H 1.734 -2.289 -1.283", "H 1.746 0.915 1.166", "H 0.211 1.820 -1.207", "H 1.775 1.347 -1.106", "H -1.333 -0.969 3.045", "H 0.914 1.033 -2.474", "H -2.425 0.153 -0.112", "H 3.269 1.030 1.562", "H -2.508 0.298 1.425", "H -0.505 -0.114 1.993"], "saddle 4": ["N 2.034 0.204 -0.164", "Si 0.583 0.982 -0.740", "O 0.289 2.540 -0.190", "O -0.688 0.111 -1.136", "N -0.136 0.521 1.591", "F 1.227 1.418 -2.238", "O -1.132 -2.285 -0.270", "O 1.663 -2.609 -0.341", "O -3.050 0.934 -0.327", "H 2.882 0.457 -0.672", "H 2.223 0.249 0.835", "H 0.526 3.222 -0.836", "H -0.962 -1.328 -0.578", "H 0.360 0.977 2.360", "H -1.109 0.827 1.637", "H -1.436 -2.205 0.646", "H 0.682 -2.645 -0.291", "H 1.843 -1.632 -0.313", "H -0.134 -0.483 1.782", "H -2.138 0.626 -0.632", "H -3.528 0.118 -0.121"], "the products' complex": ["N -1.436 -1.153 -0.570", "Si -0.088 -1.705 0.371", "O 1.181 -1.908 -0.644", "O 0.128 -0.794 1.648", "N 2.039 0.334 -1.873", "F -0.374 -3.255 0.841", "O -2.055 0.447 2.548", "O 0.970 1.668 1.175", "O -0.866 1.650 -0.983", "H -1.620 -1.644 -1.445", "H -2.319 -1.032 -0.072", "H 1.532 -1.075 -1.112", "H 0.684 0.727 1.390", "H 2.768 0.828 -1.354", "H 2.385 0.213 -2.827", "H -1.086 0.688 -0.912", "H 1.231 0.962 -1.919", "H -2.259 1.088 1.852", "H 0.656 2.201 1.920", "H -1.240 -0.031 2.213", "H -0.231 1.790 -0.247"]}, "run_times": ["search by a learned potential (OrbMol-v2) plus a model of solvation, 3 runs (10 to 21 atoms): 59 to 1,576 s each on 16 vCPUs (AMD EPYC, Intel Xeon).", "convergence of saddles, with the descents to their ends, by B3LYP-D4 in C-PCM water, in PySCF, 8 runs (21 atoms): 307 to 473 s each on 8 vCPUs (AMD EPYC, Intel Xeon).", "relaxation of the lowest candidates by B3LYP-D4 in C-PCM water, in PySCF, 5 runs (21 atoms): 164 to 237 s each on 8 vCPUs (AMD EPYC).", "vibrations by B3LYP-D4 in C-PCM water, in PySCF, 9 runs (21 atoms): 290 to 372 s each on 16 vCPUs (AMD EPYC).", "relaxation of the lowest candidates by B3LYP-D4 in C-PCM water, in PySCF, 5 runs (2 to 11 atoms): 12 to 149 s each on 4 vCPUs (AMD EPYC, Intel Xeon).", "vibrations by B3LYP-D4 in C-PCM water, in PySCF, 5 runs (2 to 11 atoms): 7 to 155 s each on 4 vCPUs (AMD EPYC, Intel Xeon).", "search by a learned potential (OrbMol-v2) plus a model of solvation, 3 runs (2 to 9 atoms): 11 to 216 s each on 4 vCPUs (AMD EPYC).", "def2-TZVPD single points in PySCF, in four functionals in SMD water, and in ωB97M-V also in C-PCM and a vacuum, 14 runs (2 to 21 atoms): 11 to 450 s each on 4 vCPUs (AMD EPYC, Intel Xeon)."]}